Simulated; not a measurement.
{"formula": "Hf4SbAs2P", "space_group": "P-6m2", "property": "optical response and colour of a metal", "method": {"name": "r²SCAN", "program": "dft", "known_error": "In our tests on 21 metals, its reflectance near 633 nm missed the measured one by 4 percentage points in the median, but by 19 to 28 in copper, TiN and AuAl₂, and in an earlier test by 38 in VN."}, "notes": ["The spectrum is that of independent particles, without local fields or spin–orbit coupling. The free electrons' damping isn't calculated, but taken as 0.1 eV. The transitions between bands are smeared by 0.1 eV, and their lifetimes, which would smooth peaks and dips, are left out.", "A reflectance is a flat surface's at normal incidence, and the colour is that of its mirror reflection in daylight. They and ε are means over polarisations. The film is free-standing and has that mean ε, and the sunlight is AM1.5G. The sphere is far smaller than the wavelength, and a value for a range is a mean over photon energy.", "The lowest plasmon is taken as the first energy at which ε₁ rises through zero with an ε₂ under 2, or under 5 if that zero is sharp. The strongest peak of energy loss can lie far higher. Over 8 eV ε₁ often grazes zero, so the plasmon can be many eV wide, and another zero could have counted. Its energy hasn't been tested against measurement."], "values": {"unscreened_plasma_energy_of_free_electrons_eV": 2.67, "least_unscreened_plasma_energy_over_polarisations_eV": 1.96, "polarisation_of_plasmon_and_onset": "across c", "lowest_plasmon_eV": 19.08, "interband_onset_eV": null, "reflectance_percent": {"450 nm": 40, "550 nm": 52, "633 nm": 58, "650 nm": 58}, "permittivity_at_633_nm": {"ε1": -5.3, "ε2": 20}, "interband_ε2": {"0.5 eV": 61, "0.75 eV": 44, "1 eV": 38, "1.25 eV": 33, "1.5 eV": 29, "2 eV": 18, "3 eV": 10, "5 eV": 10}, "plasmonic_quality_−ε1/ε2_at_633_nm": 0.27, "colour_CIELAB": {"L*": 77, "a*": 1, "b*": 12, "C*": 12}, "sunlight_absorbed_by_an_opaque_piece_percent": 44, "daylight_through_a_10_nm_film_percent": 30, "width_of_hyperbolic_range_eV": 0.0, "absorption_of_a_small_sphere_in_water_um2_per_um3": {"400 to 700 nm": 18, "700 to 1350 nm": 5.0}, "mean_interband_ε2_from_800_to_2500_nm": 39}, "structure": {"cell": {"a": 3.804, "c": 12.941}, "sites": [["Hf", "2g", 0, 0, 0.3764], ["Hf", "2h", "1/3", "2/3", 0.148], ["Sb", "1a", 0, 0, 0], ["As", "2i", "2/3", "1/3", 0.2608], ["P", "1d", "1/3", "2/3", 0.5]], "relaxed_in": "r²SCAN", "starting_structure": "a calculated one from the Open Quantum Materials Database"}, "ground_state": {"method": "r²SCAN", "program": "dft", "energy_above_hull_meV_per_atom": 74, "magnetic_order": "none"}, "notes_on_the_results": {"notes": ["The free electrons' plasma energy is 2.67 eV (3.0 across c and 2.0 along c). The plasmon is given for light polarised across c, where the crystal conducts best. That polarisation's ε₁ first rises through zero at 0.73 eV, but with an ε₂ of 44 that is too damped to count as a plasmon. The lowest zero that is sharp, or has little loss, is the plasmon at 19.08 eV.", "For light polarised across c, the ε₂ of the transitions between bands is already over 1 at 0.3 eV, the lowest energy that is looked at, so no onset is given. A clear window, in which it stays under 1 just above the plasmon, is looked for only where the plasmon lies under 5 eV.", "At 633 nm, by axis, ε is −0.33 + 17i across c and −15 + 25i along c. Depending on the polarisation, it reflects 51% across c and 70% along c, a contrast of 19 points.", "The absorption of a small sphere of it in water has no strong, clear peak between 0.5 and 5 eV, but rises to 43 μm² per μm³ by 5 eV. The sphere's plasmon needs ε₁ near −3.5 and a small ε₂.", "From 1.00 eV to 1.67 eV, ε₁ is negative for one polarisation and positive for another, and that is the widest of several such stretches. But to count as hyperbolic it has to be larger in size than ε₂ in both, and no such range is 0.05 eV wide. Within that stretch it comes nearest at 1.56 eV, where ε is −4.1 + 21i across c and 9.8 + 44i along c."]}, "run_times": {"this_property": ["r²SCAN single point with independent-particle optics (8 atoms, 576 k-points, 146 bands, k·p interpolation between the k-points): 3.6 min on 4 vCPUs (Intel Xeon)."]}}